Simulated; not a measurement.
{"defect": "interstitial H", "place": "1.5 Å into the 4H-SiC from interface 1, 4H-SiC(11-20) under SiO₂", "stack": "SiO₂ on 4H-SiC(11-20)", "series": ["interstitial H in a stack of SiO₂ on 4H-SiC(11-20), by its depth at interface 1, 4H-SiC(11-20) under SiO₂"], "model": "The clean cell has 247 atoms and is 10.7 × 10.1 Å in the plane. It repeats 15 Å of 4H-SiC and 11 Å of amorphous SiO₂, with no vacuum. In the plane the 4H-SiC has r²SCAN's lattice constant (a = 3.078 Å). The film is one small, fully bonded network of about 2.2 g/cm³, which stands in for the glass. Interface 1 has seven Si–O, four C–Si and three C–O bonds to the film. Interface 2 has seven Si–O, five C–Si and two C–O bonds to the film. The cell is one of 48 networks that were annealed by switching bonds under a model of springs, with four H atoms on chosen sorts of site. The learned potential PET-MAD relaxed the lowest, and r²SCAN chose among eight for a low energy, a clean gap, a small field in the channel and a usual density. The cell was aged until 47 anneals and pushes with PET-MAD proposed nothing that r²SCAN put 0.01 eV lower. r²SCAN then relaxed its atoms and its period. A real interface has many local structures, and this is only one.", "method": "Plane-wave PAW DFT in our DFT code, with waves that fade out about a cutoff of 510 eV and end at 561, the one k-point (¼, ¼, ¼) and 0.01 eV of Gaussian smearing. The meta-GGA r²SCAN and the screened hybrid HSE06 each relaxed all the atoms, at a fixed lattice. The learned potential PET-MAD, which knows no charge, relaxed 60 starts near this site and proposed 30 forms. Rough neutral single points, and then the relaxed states' orbitals, suggested which charges could be stable with the Fermi level between about -0.3 and 3.4 eV on HSE06's scale below. No charge past ±4 was tried, nor past ±2 in a cell that differs from the clean one only by an O atom or an added H. r²SCAN relaxed the likeliest forms, and some that were built by rule, with the charge +1, 0 or −1. In each charge that it held, it also relaxed any new form among the lowest two that another learned potential found from those forms and 32 or more distortions. That search had two rounds, whose starts and forms are counted together, repeats included. The second had more and other distortions, and handed up to twice as many forms to r²SCAN. HSE06 relaxed the lowest of them and further starts, with the charge +1, 0 or −1. Each charge's lowest state was then solved again, in every functional, with a free spin and a search for lower electronic states. A charge counts only if it stays at the defect. Its periodic images are removed by this study's own solution of Komsa and Pasquarello's model, with a Gaussian charge and a fitted dipole between layers of calculated permittivity, lined up at the far atoms. As a check, HSE06 relaxed each state again in a cell of twice the area, without that search. A layer's band edges are calculated apart, in the same functional on a k-mesh, and lined up by the potential at its inner atoms. They are the bulk material's, and lack a thin layer's confinement, though a monolayer's are those of the lone sheet. A crystal's have r²SCAN's shift from spin–orbit coupling, which nothing else has, and a glass's lie in the tails of its bands. No energy has vibrations or temperature.", "known_errors": "Against 10 measured levels of dangling bonds at Si and SiC under SiO₂, HSE06 was 0.58 eV off on average (28% of the gap). That failed our check, as it did no better between like cases than predicting no change. On Si its +1/0 levels were on average 0.31 eV too low (28%), and its 0/−1 levels 0.13 eV too high (12%). On SiC those of a C adatom over a second-layer C, which may not be the measured centre, were 2.01 eV too high (62%). On the hollow site, which was tried afterwards, its +1/0 level was 0.43 eV too low (13%), and its 0/−1 level 0.92 eV too high (28%). Against 46 measured levels of main-group defects in bulk crystals, placed in the middle of such stacks' channels, HSE06 gave a value for 43, and was 0.13 eV off on average (7% of the gap). That missed our marks, but beat predicting no change between like cases. Against 24 measured levels of transition metals placed likewise, HSE06 was 0.18 eV off on average (13% of the gap). That passed our check. Against 9 measured levels in insulators, which are less surely assigned, HSE06 gave a value for 7, and was 0.54 eV off on average (8% of the insulator's calculated gap), mostly too low. That missed our marks, but beat predicting no change between like cases. Against 36 measured valence offsets at insulators, HSE06 was 0.73 eV off on average (36% of their size), mostly too low. That missed our marks, but beat predicting no change between like cases. HSE06's isotropic hyperfine couplings were a median of 22% from 9 measured ones. That missed our marks, but beat predicting no change between like cases. A 4×4 k-mesh moved r²SCAN's formation energies of seven defects by up to 0.03 eV (about 1%) in a stack on Si that is 12 Å wide, and a Si vacancy's by 0.18 eV (about 5%) in one of 11 Å. The search for forms had one round unless the method says two, and it can miss a lower one, above all in a glass. After one round, a harder search put some charge over 0.1 eV lower in r²SCAN in 18 of 70 random defects, by 0.55 eV on average (19% of those formation energies) and up to 1.3. After two, a third round did so in 8 of 50 others, by 0.47 eV on average (23% of those formation energies) and up to 1.0. A state with fewer than two unpaired electrons had our DFT code's light search for lower electronic states, and its standard one lowered none of 180 such states. In 139 defects, VASP's r²SCAN levels on the same structures differed by 0.02 eV on average (0.8% of the first layer's HSE06 gap).", "conventions": "Edges, levels and orbitals count from each functional's own valence edge of 4H-SiC, where that layer comes nearest to the defect. A formation energy has the Fermi level there, and exchanges atoms with H₂ molecules. Atoms keep their numbers in the clean stack. The near atoms' places count from the defect's centre, with z across the layers. Each is at its periodic image nearest that, so a bond may cross the cell's edge. An IAO charge is an atom's charge in our DFT code's intrinsic atomic orbitals. A distortion includes any shift of whole layers against each other, which so small a cell can exaggerate.", "band_edges_eV": {"HSE06": {"4H-SiC": {"valence": 0.0, "conduction": 3.13}, "amorphous SiO₂": {"valence": -2.4, "conduction": 5.07}}, "HISS": {"4H-SiC": {"valence": 0.0, "conduction": 3.67}, "amorphous SiO₂": {"valence": -2.73, "conduction": 5.82}}, "TASK": {"4H-SiC": {"valence": 0.0, "conduction": 2.96}, "amorphous SiO₂": {"valence": -2.22, "conduction": 6.27}}, "r²SCAN": {"4H-SiC": {"valence": 0.0, "conduction": 2.6}, "amorphous SiO₂": {"valence": -2.0, "conduction": 4.37}}, "G₀W₀ from HSE06, in the bulk crystal, on HSE06's scale, with no like correction to the defect's levels": {"known_error": "G₀W₀'s edges aren't shown to be better than the hybrids'. It has no vertex terms or vibrations, its gap of Si is 1.41 eV, or 26% over the 1.12 measured at room temperature, and a start from r²SCAN made seven crystals' gaps 6 to 15% narrower.", "4H-SiC": {"valence": -0.68, "conduction": 3.01}}}, "lowest held charges as the Fermi level rises through the gap of 4H-SiC": {"HSE06": ["+1", "−1"], "HISS": ["+1", "−1"], "TASK": ["+1", "−1"], "r²SCAN": ["+1", "−1"]}, "charge_transition_levels": [{"charges": "+1/0", "eV": {"HSE06": 2.11, "HISS": 2.39, "TASK": 2.03, "r²SCAN": 1.67}, "against 4H-SiC": {"in the gap": ["HSE06", "HISS", "TASK", "r²SCAN"]}, "in_HSE06": {"both_charges_can_be_the_lowest": false, "mass_weighted_distortion_angstrom_root_u": 2.7, "note": "The two charges differ in their bonds, so the distortion and any relaxation energy include that rebonding, which may have a barrier.", "from the edges of 4H-SiC, eV": {"over_valence": 2.11, "under_conduction": 1.02}, "from the edges of amorphous SiO₂, eV": {"over_valence": 4.51, "under_conduction": 2.96}, "at the fixed atoms of charge +1": {"vertical_level_eV": 3.13, "relaxation_energy_eV": 1.01}, "at the fixed atoms of charge 0": {"vertical_level_eV": 0.94, "relaxation_energy_eV": 1.18}, "eV in a cell of twice the area": 2.1}}, {"charges": "+1/−1", "eV": {"HSE06": 1.96, "HISS": 2.36, "TASK": 1.68, "r²SCAN": 1.59}, "against 4H-SiC": {"in the gap": ["HSE06", "HISS", "TASK", "r²SCAN"]}, "in_HSE06": {"both_charges_can_be_the_lowest": true, "mass_weighted_distortion_angstrom_root_u": 5.1, "note": "The two charges differ in their bonds, so the distortion and any relaxation energy include that rebonding, which may have a barrier.", "from the edges of 4H-SiC, eV": {"over_valence": 1.96, "under_conduction": 1.18}, "from the edges of amorphous SiO₂, eV": {"over_valence": 4.36, "under_conduction": 3.11}, "eV in a cell of twice the area": 1.95}}, {"charges": "0/−1", "eV": {"HSE06": 1.81, "HISS": 2.32, "TASK": 1.32, "r²SCAN": 1.5}, "against 4H-SiC": {"in the gap": ["HSE06", "HISS", "TASK", "r²SCAN"]}, "in_HSE06": {"both_charges_can_be_the_lowest": false, "mass_weighted_distortion_angstrom_root_u": 6.9, "note": "The two charges differ in their bonds, so the distortion and any relaxation energy include that rebonding, which may have a barrier.", "from the edges of 4H-SiC, eV": {"over_valence": 1.81, "under_conduction": 1.33}, "from the edges of amorphous SiO₂, eV": {"over_valence": 4.21, "under_conduction": 3.26}, "at the fixed atoms of charge −1": {"vertical_level_eV": 0.41, "relaxation_energy_eV": 1.4}, "eV in a cell of twice the area": 1.8}}], "U = E(q+1) + E(q−1) − 2E(q), in eV, by q": {"0": {"HSE06": -0.3, "HISS": -0.07, "TASK": -0.7, "r²SCAN": -0.17}}, "charge_states": [{"charge": "+1", "formation_energy_eV": {"HSE06": 0.11, "HISS": -0.24, "r²SCAN": 0.48}, "in_HSE06": {"net_spin_moment_mu_B": 0, "atoms": [{"atom": "H248", "bonds_angstrom": {"C130": 1.084, "Si145": 1.824}, "bond_angles_degrees": [168.5], "iao_charge": 0.11}, {"atom": "C130", "bonds_angstrom": {"H248": 1.084, "Si113": 1.863, "Si139": 1.863, "Si129": 1.869}, "bond_angles_degrees": [100.3, 105.9, 108.8, 112.3, 113.2, 115.2], "iao_charge": -0.94, "iao_charge_in_the_clean_stack": -1.07}, {"atom": "Si145", "bonds_angstrom": {"O242": 1.584, "C146": 1.8, "H248": 1.824, "C150": 1.848}, "bond_angles_degrees": [79.9, 87.3, 97.9, 110.7, 122.5, 126.5], "iao_charge": 1.43, "iao_charge_in_the_clean_stack": 1.3}], "new_bonds_angstrom": {"C130–H248": 1.08, "Si145–H248": 1.82}, "broken_bonds_angstrom": {"C130–Si145": 2.9}, "largest_move_of_a_host_atom_angstrom": {"within 5 Å": 0.69, "beyond": 0.12}, "localised_orbitals": [{"eV": 2.9, "spin": "both", "filling": 0.0, "share_on_the_near_atoms": 0.68, "largest_shares": {"Si145": 0.33, "H248": 0.07}}], "included_correction_for_periodic_images_eV": 0.11, "near_atoms_angstrom": {"H248": [-0.03, -0.1, 0.04], "C130": [-0.51, -0.38, -0.89], "Si145": [0.87, 0.68, 1.42], "O242": [-0.43, 0.19, 2.18], "Si113": [0.48, 0.31, -2.31], "Si139": [-2.23, 0.33, -0.81], "Si129": [-0.47, -2.25, -0.73], "C150": [2.32, -0.35, 0.95], "C146": [0.69, 2.4, 0.89], "Si133": [-0.37, 2.83, -0.7], "Si185": [-2.09, 0.43, 2.18], "C158": [-3.06, -0.28, 0.74], "C140": [-2.15, 2.2, -0.73], "C114": [0.48, 2.2, -2.25], "Si149": [2.1, -2.28, 0.74], "C118": [2.24, -0.33, -2.24], "Si131": [3.15, 0.3, -0.71]}}, "change of HSE06's formation energy in a cell of twice the area, eV": 0.0, "higher_forms_without_the_electronic_search": {"r²SCAN": [{"eV_higher": 0.38, "net_spin_moment_mu_B": 0, "new_bonds_angstrom": {"Si133–H248": 1.76, "C146–H248": 1.11, "Si153–H248": 1.78}}, {"eV_higher": 0.42, "net_spin_moment_mu_B": 0, "new_bonds_angstrom": {"C132–H248": 1.09}}, {"eV_higher": 0.62, "net_spin_moment_mu_B": 0, "new_bonds_angstrom": {"Si101–H248": 1.8, "C114–H248": 1.11}}, {"eV_higher": 0.69, "net_spin_moment_mu_B": 0, "new_bonds_angstrom": {"Si117–H248": 1.83, "C118–H248": 1.11}}]}}, {"charge": "0", "formation_energy_eV": {"HSE06": 2.22, "HISS": 2.15, "r²SCAN": 2.15}, "in_HSE06": {"net_spin_moment_mu_B": 1, "atoms": [{"atom": "H248", "bonds_angstrom": {"C130": 1.08}, "iao_charge": 0.17}, {"atom": "Si145", "bonds_angstrom": {"O242": 1.627, "C146": 1.891, "C150": 1.957}, "bond_angles_degrees": [103.5, 113.9, 118.7], "iao_charge": 1.0, "iao_charge_in_the_clean_stack": 1.3}, {"atom": "C130", "bonds_angstrom": {"H248": 1.08, "Si113": 1.844, "Si139": 1.852, "Si129": 1.855}, "bond_angles_degrees": [105.2, 105.5, 105.7, 112.2, 112.4, 114.9], "iao_charge": -0.99, "iao_charge_in_the_clean_stack": -1.07}], "new_bonds_angstrom": {"C130–H248": 1.08}, "broken_bonds_angstrom": {"C130–Si145": 3.27}, "largest_move_of_a_host_atom_angstrom": {"within 5 Å": 1.09, "beyond": 0.15}, "hirshfeld_spins": {"Si145": 0.57}, "hyperfine_couplings_MHz": [{"atom": "Si145", "isotope": "Si-29", "isotropic": -977.8, "principal_values": [-1114.0, -910.6, -908.8]}, {"atom": "C150", "isotope": "C-13", "isotropic": 68.8, "principal_values": [63.1, 63.9, 79.3]}, {"atom": "O242", "isotope": "O-17", "isotropic": -49.8, "principal_values": [-66.5, -42.0, -40.9]}, {"atom": "C146", "isotope": "C-13", "isotropic": 43.1, "principal_values": [39.2, 39.6, 50.7]}], "localised_orbitals": [{"eV": 1.42, "spin": "up", "filling": 1.0, "share_on_the_near_atoms": 0.8, "largest_shares": {"Si145": 0.49, "C150": 0.08}}], "included_correction_for_periodic_images_eV": 0.0, "near_atoms_angstrom": {"H248": [0.0, 0.0, 0.0], "C130": [-0.5, -0.37, -0.88], "O242": [-0.51, 0.14, 2.01], "Si145": [0.99, 0.75, 1.8], "Si113": [0.46, 0.3, -2.31], "Si129": [-0.47, -2.22, -0.72], "Si139": [-2.22, 0.32, -0.82], "C150": [2.35, -0.36, 0.95], "C146": [0.67, 2.39, 0.92], "Si133": [-0.36, 2.81, -0.67], "Si185": [-2.1, 0.42, 2.13], "C140": [-2.15, 2.2, -0.74], "Si149": [2.11, -2.25, 0.73], "C114": [0.48, 2.19, -2.25], "C158": [-3.08, -0.29, 0.71], "C118": [2.23, -0.33, -2.25], "Si131": [3.12, 0.29, -0.68]}}, "change of HSE06's formation energy in a cell of twice the area, eV": -0.01, "higher_forms_without_the_electronic_search": {"r²SCAN": [{"eV_higher": 0.78, "net_spin_moment_mu_B": 1}, {"eV_higher": 0.85, "net_spin_moment_mu_B": 1}, {"eV_higher": 0.92, "net_spin_moment_mu_B": 1, "new_bonds_angstrom": {"C130–H248": 1.09, "Si139–H248": 1.78}, "broken_bonds_angstrom": {"C130–Si139": 2.84}}, {"eV_higher": 0.99, "net_spin_moment_mu_B": 1, "new_bonds_angstrom": {"Si113–H248": 1.75, "C114–H248": 1.08}, "broken_bonds_angstrom": {"Si113–C114": 2.83}}, {"eV_higher": 1.02, "net_spin_moment_mu_B": 1, "new_bonds_angstrom": {"Si131–H248": 1.81, "C132–H248": 1.08}, "broken_bonds_angstrom": {"Si131–C132": 2.76}}, {"eV_higher": 1.07, "net_spin_moment_mu_B": 1, "new_bonds_angstrom": {"C132–H248": 1.09, "Si141–H248": 1.79}, "broken_bonds_angstrom": {"C132–Si141": 2.72}}, {"eV_higher": 1.26, "net_spin_moment_mu_B": 1, "new_bonds_angstrom": {"C114–H248": 1.09, "Si133–H248": 1.77}, "broken_bonds_angstrom": {"C114–Si133": 2.85}}]}}, {"charge": "−1", "formation_energy_eV": {"HSE06": 4.03, "HISS": 4.47, "r²SCAN": 3.65}, "in_HSE06": {"net_spin_moment_mu_B": 0, "atoms": [{"atom": "H248", "bonds_angstrom": {"Si145": 1.676, "Si131": 1.735}, "bond_angles_degrees": [112.1], "iao_charge": -0.29}], "new_bonds_angstrom": {"Si131–H248": 1.74, "Si145–H248": 1.68}, "largest_move_of_a_host_atom_angstrom": {"within 5 Å": 0.15, "beyond": 0.09}, "localised_orbitals": [{"eV": 0.69, "spin": "both", "filling": 1.0, "share_on_the_near_atoms": 0.66, "largest_shares": {"H248": 0.26, "C130": 0.08, "C150": 0.06, "C138": 0.05}}], "included_correction_for_periodic_images_eV": 0.09, "near_atoms_angstrom": {"C130": [-0.45, -0.32, -0.71], "Si145": [0.59, 0.46, 0.74], "H248": [1.41, 0.92, -0.65], "O242": [-0.46, 0.2, 2.0], "Si113": [0.5, 0.32, -2.18], "Si129": [-0.46, -2.18, -0.67], "Si139": [-2.19, 0.32, -0.77], "C150": [2.29, -0.45, 0.91], "C146": [0.6, 2.37, 0.83], "Si133": [-0.39, 2.86, -0.71], "Si185": [-2.05, 0.44, 2.14], "Si131": [3.02, 0.29, -0.7], "C140": [-2.17, 2.22, -0.73], "C158": [-3.1, -0.27, 0.75], "C114": [0.46, 2.22, -2.27], "Si149": [2.11, -2.31, 0.72], "C118": [2.25, -0.37, -2.31]}}, "change of HSE06's formation energy in a cell of twice the area, eV": -0.02, "higher_forms_without_the_electronic_search": {"r²SCAN": [{"eV_higher": 1.44, "net_spin_moment_mu_B": 0, "new_bonds_angstrom": {"C130–H248": 1.08}, "broken_bonds_angstrom": {"C130–Si145": 3.52}}, {"eV_higher": 2.04, "net_spin_moment_mu_B": 0, "new_bonds_angstrom": {"Si113–H248": 1.83, "C114–H248": 1.08}, "broken_bonds_angstrom": {"Si113–C114": 2.91}}, {"eV_higher": 2.16, "net_spin_moment_mu_B": 0, "new_bonds_angstrom": {"C132–H248": 1.08}, "broken_bonds_angstrom": {"C132–Si141": 2.86}}]}}], "agreement_of_the_functionals": {"formation_energies_of_one_sign": "2 of 3"}, "run_times": ["r²SCAN relaxation in our DFT code, 29 runs (247 to 248 atoms): 31 to 425 s each on 16 vCPUs (AMD EPYC, Intel Xeon).", "search of the defect's forms with the learned potential PET-MAD, 2 runs (248 atoms): 530 to 626 s each on 16 vCPUs (AMD EPYC).", "r²SCAN single point with a search for lower states in our DFT code, 4 runs (247 to 248 atoms): 78 to 317 s each on 16 vCPUs (AMD EPYC, Intel Xeon).", "r²SCAN rough single points on the proposed forms in our DFT code, 5 runs (248 atoms): 72 to 179 s each on 16 vCPUs (AMD EPYC, Intel Xeon, Intel Xeon 6975P-C).", "relaxations with a learned potential, and not DFT, 6 runs (248 atoms): 10 to 18 s each on one shared H100.", "HSE06 relaxation in our DFT code, 4 runs (247 to 248 atoms): 183 to 1,015 s each on 16 vCPUs (AMD EPYC, AMD EPYC 9755, Intel Xeon, Intel Xeon 6975P-C).", "HSE06 single point with a search for lower states in our DFT code (247 atoms): 29 s on one H200.", "HSE06 single point with a search for lower states in our DFT code, 6 runs (248 atoms): 642 to 4,282 s each on 16 vCPUs (AMD EPYC, AMD EPYC 9755, Intel Xeon).", "HISS single point with a search for lower states in our DFT code, 3 runs (248 atoms): 893 to 1,525 s each on 16 vCPUs (AMD EPYC, Intel Xeon).", "HISS single point with a search for lower states in our DFT code (247 atoms): 47 s on one H200.", "TASK single point with a search for lower states in our DFT code, 4 runs (247 to 248 atoms): 69 to 305 s each on 16 vCPUs (AMD EPYC, Intel Xeon).", "HSE06 relaxation in our DFT code, 3 runs (494 to 495 atoms): 749 to 1,431 s each on 32 vCPUs (AMD EPYC, Intel Xeon).", "HSE06 relaxation in our DFT code (495 atoms): 52 s on one H100."]}